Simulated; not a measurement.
{"property": "how strain changes a hop's barrier", "host": "quartz-type GeO2", "formula": "GeO2", "defect": "an interstitial Be", "symbol": "Be_i", "method": "Plane-wave PAW DFT, in a supercell of 126 sites with one k-point away from Γ, Gaussian smearing of 0.01 eV and no symmetry, at 0 K and without vibrations, dispersion or spin–orbit coupling. The starts are the lowest form and the highest saddle of the lowest path for long-range travel that a search with elastic bands had found in r²SCAN, without strain and with an older build. r²SCAN relaxed the atoms to 0.005 eV/Å without strain, and to 0.01 at each strain of the series. The saddle, to twice those forces, came from a minimum-mode search that tested its curvature and order once but not its ends, and was mostly followed by relaxations across that mode and our own Newton steps along it. HSE06 and PBEsol each moved the atoms again, without strain. Each method has its own lattice and elastic constants, and its cutoff's middle is 570 eV in r²SCAN, 510 eV in HSE06 and 510 eV in PBEsol. Each relaxed cell was searched for lower electronic states. A strained one starts from the unstrained structure and magnetic order, so another form may come lower under strain. Dipoles come from the stress less the perfect supercell's, averaged over the defect's own symmetry. Charged formation energies have Kumagai and Oba's correction, with r²SCAN's static permittivity and its slope in the strain. Their dipoles take the band edge's own slope, in place of the program's estimated offset. A barrier is a plain difference of energies.", "known_error": "This kind missed its check against measurements. The main methods missed five measured migration volumes, all small, by 93% of their mean size on average. Only one was in a host with a gap, germanium, where r²SCAN has the right sign but over twice the size. No saddle's anisotropy was checked. A migration volume can depend on the supercell's size, mostly in oxides and Ge. In r²SCAN a larger supercell changed 13 of 77 migration volumes by over 10% and 0.5 Å³, with a median of 19% among those. Ten of them were among the 32 in oxides, and two among the five in Ge.", "definitions": "Strain and stress are positive in tension. The conventional cell's a lies along x and its b in the plane of x and y, and tensors are listed as xx, yy, zz, yz, xz and xy. The elastic dipole is minus the formation energy's slope in the strain, with the atoms' chemical potentials fixed. The relaxation volume is that energy's slope in the pressure, where 1 Å³ is 6.24 meV/GPa. It's the crystal's change of volume at a fixed number of sites. An atom's listed neighbours are only its nearest, and may leave out bonds that are over about a tenth longer. A charged defect's values depend on where its electrons go, and have the Fermi level tied to the valence band's top unless they name the conduction band. Where a strain splits either edge, dipoles and slopes take its mean. The barrier is the saddle's energy over the lowest form's, which needn't lie beside it, and leaves out the defect's formation. The migration dipole is the saddle's less the mean over the lowest form's orientations, and a positive migration volume means that pressure raises the barrier. Under biaxial strain the crystal is a film on the named plane with a free face, and under uniaxial stress a bar along the named direction with free sides, both by linear elasticity. Slopes are for the printed orientation under each equivalent plane or direction. The series takes at each sign the one that lowers the energy most, as if the defect could turn, and does so for the form and the saddle separately, so it gives the easiest copy of this hop, which needn't be enough for long-range travel. The barrier's slopes hold only while a strain splits the lowest form's orientations by less than kT.", "notes": ["This charge needn't be the stable one at a given Fermi level.", "Without strain, one such path runs only along one line, or any equivalent one, and the search found none as low that spreads further."], "host_crystal": {"space_group": "P3_121", "a_b_c_Å": {"r²SCAN": [4.987, 4.987, 5.675], "HSE06": [5.066, 5.066, 5.698], "PBEsol": [4.989, 4.989, 5.691]}, "volume_per_atom_Å3": {"r²SCAN": 13.58, "HSE06": 14.07, "PBEsol": 13.63}, "bulk_modulus_GPa": {"r²SCAN": 40, "HSE06": 37, "PBEsol": 36}, "elastic_constants_in_r²SCAN_GPa": {"C11": 62, "C12": 24, "C13": 25, "C33": 111, "C44": 34, "C66": 19}, "band_gap_eV": {"r²SCAN": 4.22, "HSE06": 5.51, "PBEsol": 3.38}, "gap_under_pressure_meV_per_GPa": {"r²SCAN": 41.7, "HSE06": 56.0, "PBEsol": 31.1}}, "lowest_form": {"charge": 2, "net_spin_μB": 0, "structure_in_r²SCAN": {"point_group_within_0.1_Å": "2", "in_words": "One Be lies between the sites, with 4 O at 1.68 to 1.70 Å. The host's other largest moves are O by 0.52 Å, O by 0.51 Å, O by 0.31 Å and O by 0.31 Å.", "nearest_atoms_Å": ["Be 0.00 0.00 0.00", "O 1.01 0.78 1.09", "O 0.17 1.27 -1.09", "O -1.51 -0.50 0.57", "O 0.33 -1.56 -0.57"]}, "Bader_charges_and_volumes_in_r²SCAN": "Be +1.77 e and 1.5 Å³; the perfect host's Ge +2.56 e and 7.6 Å³; the perfect host's O -1.28 e and 16.6 Å³", "elastic_dipole_eV": {"r²SCAN": [0.2, -2.2, 1.7, -0.3, 0.5, -2.1], "HSE06": [-0.1, -2.7, 0.5, -0.2, 0.4, -2.0], "PBEsol": [0.5, -1.9, 1.9, -0.2, 0.4, -2.0]}, "relaxation_volume_Å3": {"r²SCAN": -2.2, "HSE06": -4.3, "PBEsol": -1.1}, "relaxation_volume_with_the_Fermi_level_at_the_conduction_band_Å3": {"r²SCAN": 11.1, "HSE06": 13.6, "PBEsol": 8.8}}, "saddle": {"charge": 2, "net_spin_μB": 0, "structure_in_r²SCAN": {"point_group_within_0.1_Å": "1", "in_words": "One Be lies between the sites, with 3 O at 1.59 to 1.65 Å. The host's other largest moves are O by 0.57 Å and O by 0.41 Å.", "nearest_atoms_Å": ["Be 0.00 0.00 0.00", "O 0.56 1.42 -0.44", "O 0.62 -1.48 -0.15", "O -1.21 -0.45 1.03"]}, "Bader_charges_and_volumes_in_r²SCAN": "Be +1.78 e and 1.6 Å³", "elastic_dipole_eV": {"r²SCAN": [0.0, -1.1, 1.7, 0.1, 0.9, -0.5], "HSE06": [-0.2, -1.5, 0.5, 0.5, 1.0, -0.5], "PBEsol": [0.2, -0.8, 1.8, 0.1, 0.7, -0.6]}, "relaxation_volume_Å3": {"r²SCAN": -0.7, "HSE06": -2.5, "PBEsol": 0.1}, "relaxation_volume_with_the_Fermi_level_at_the_conduction_band_Å3": {"r²SCAN": 12.7, "HSE06": 15.4, "PBEsol": 10.1}}, "hop": {"largest_moves_between_its_ends": "Be by (0.7, 0.1, 0.9) Å", "barrier_eV": {"r²SCAN": 0.49, "HSE06": 0.48, "PBEsol": 0.5}, "migration_dipole_eV": {"r²SCAN": [1.0, -0.1, 0.0, 0.1, 0.9, -0.5], "HSE06": [1.2, -0.1, -0.1, 0.5, 1.0, -0.5], "PBEsol": [0.8, -0.1, -0.1, 0.1, 0.7, -0.6]}, "migration_volume_Å3": {"r²SCAN": 1.6, "HSE06": 1.8, "PBEsol": 1.3}, "slopes_of_the_barrier": {"meV_per_%_of_biaxial_strain": {"(0 0 1)": {"r²SCAN": -9, "HSE06": -11, "PBEsol": -8}}, "meV_per_%_of_strain_under_uniaxial_stress": {"[1 0 0]": {"r²SCAN": -10, "HSE06": -12, "PBEsol": -9}, "[1 1 0]": {"r²SCAN": 6, "HSE06": 5, "PBEsol": 7}, "[0 1 0]": {"r²SCAN": -5, "HSE06": -4, "PBEsol": -6}}}, "classical_rates_with_an_assumed_prefactor_of_1e13_per_s": {"at_400_°C": {"log10_of_hops_per_s": {"r²SCAN": 9.3, "HSE06": 9.4, "PBEsol": 9.3}, "factor_at_1_GPa_of_pressure": {"r²SCAN": 0.85, "HSE06": 0.82, "PBEsol": 0.87}, "range_of_the_methods_in_decades": 0.1}}}, "agreement_of_the_methods": "Each of the defect's volumes and slopes has 3 methods. Of the 7 that aren't close to zero, they differ on the sign of 1 (the volume of the saddle), and their range is a median 34% of the largest size.", "series_in_r²SCAN": {"hydrostatic_pressure": {"volume_change_%": [-1.5, 0.0, 1.5], "pressure_GPa": [0.62, 0.0, -0.58], "lowest_form": {"mean_distance_from_Be_to_its_4_nearest_O_Å": [1.686, 1.688, 1.689]}, "saddle": {"mean_distance_from_Be_to_its_3_nearest_O_Å": [1.616, 1.615, 1.615]}, "barrier_eV": [0.496, 0.491, 0.485]}, "biaxial_strain_on_(0 0 1)": {"strain_%": [-2.0, -1.0, 0.0, 1.0, 2.0], "stress_GPa": [-1.6, -0.77, 0.0, 0.72, 1.4], "volume_change_per_unit_strain": 1.54, "lowest_form": {"mean_distance_from_Be_to_its_4_nearest_O_Å": [1.683, 1.686, 1.688, 1.689, 1.691]}, "saddle": {"mean_distance_from_Be_to_its_3_nearest_O_Å": [1.612, 1.614, 1.615, 1.617, 1.618]}, "barrier_eV": [0.508, 0.5, 0.491, 0.482, 0.473]}, "uniaxial_stress_along_[1 0 0]_unless_another_is_named": {"strain_%": [-1.0, 0.0, 1.0], "stress_GPa": [-0.51, 0.0, 0.51], "volume_change_per_unit_strain": 0.52, "lowest_form": {"direction": ["[1 1 0]", null, "[1 0 0]"], "mean_distance_from_Be_to_its_4_nearest_O_Å": [1.685, 1.688, 1.687]}, "saddle": {"direction": ["[1 1 0]", null, "[1 0 0]"], "mean_distance_from_Be_to_its_3_nearest_O_Å": [1.616, 1.615, 1.615]}, "barrier_eV": [0.518, 0.491, 0.498]}}, "run_times": ["r²SCAN relaxation and search for lower states of the perfect supercell, in the DFT code (126 atoms): 163 s on 8 vCPUs (AMD EPYC).", "r²SCAN relaxation and search for lower states, in the DFT code (127 atoms): 175 s on 8 vCPUs (AMD EPYC 9755).", "r²SCAN relaxations and searches for lower states under strain of the perfect supercell, in the DFT code, 4 runs (126 atoms): 293 to 510 s each on 8 vCPUs (AMD EPYC).", "r²SCAN relaxations and searches for lower states under strain, in the DFT code (127 atoms): 1,057 s on 8 vCPUs (AMD EPYC 9755).", "r²SCAN saddle search and search for lower states, in the DFT code (127 atoms): 665 s on 8 vCPUs (AMD EPYC 9755).", "r²SCAN saddle searches and searches for lower states under strain, in the DFT code (127 atoms): 1,260 s on 8 vCPUs (AMD EPYC 9755).", "HSE06 relaxation and search for lower states of the perfect supercell, in the DFT code (126 atoms): 28 s on one H200.", "HSE06 relaxation and search for lower states, in the DFT code (127 atoms): 25 s on one H100.", "HSE06 saddle search and search for lower states, in the DFT code (127 atoms): 28 s on one H100.", "PBEsol relaxation and search for lower states of the perfect supercell, in the DFT code (126 atoms): 83 s on 8 vCPUs (AMD EPYC).", "PBEsol relaxation and search for lower states, in the DFT code (127 atoms): 110 s on 8 vCPUs (AMD EPYC 9755).", "PBEsol saddle search and search for lower states, in the DFT code (127 atoms): 160 s on 8 vCPUs (AMD EPYC 9755)."]}